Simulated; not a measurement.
{"formula": "Mg2Ge3O8", "space_group": "C2/m", "property": "point defect", "of": {"defect": "O vacancy", "site": ["O", "8j", 0.1135, 0.2262, 0.8697]}, "method": {"name": "r²SCAN supercell at one k-point, searched from several starting structures in PBEsol, corrected for its size, and set against HSE06's band edges", "program": "VASP 6.6.1, with our DFT code for the band edges and the permittivity, and pydefect 0.10.1 for the correction", "known_error": "Seven anion vacancies' levels were 0.6 eV from measured ones on average; formation energies were 0.5 eV off for Schottky and Frenkel pairs, nearly all in halides, and a like calculation of neutral oxygen vacancies was 0.8 eV off."}, "notes": ["The remaining notes are on the crystal's structure and ground state.", "The gap in r²SCAN is typically 20 to 30% too narrow, by our tests."], "caution": "Some of these results are doubtful; see the notes after them.", "values": {"host_band_gap_eV": 5.32, "stable_charges": [2, 0, -1], "further_charges_may_be_stable": true, "transition_levels": [{"charges": "+2/0", "above_valence_band_eV": 3.25, "below_conduction_band_eV": 2.06}, {"charges": "0/-1", "above_valence_band_eV": 5.3, "below_conduction_band_eV": 0.02}], "formation_energy_with_fermi_level_at_valence_band_top_eV": {"+2": -3.83, "+1": -0.51, "0": 2.68, "-1": 7.98, "-2": 13.33}, "formation_energy_with_fermi_level_in_mid_gap_eV": 1.49, "growth_for_these_energies": {"favours_the_defect": "most", "chemical_potentials_from_elements_at_0_K_eV": {"O": -2.73}, "in_equilibrium_with": ["the phases into which the crystal would decompose, in its place", "elemental Ge", "solid GeO₂ from the Materials Project"]}, "opposite_growth": {"chemical_potentials_from_elements_at_0_K_eV": {"O": -1.1}, "in_equilibrium_with": ["the phases into which the crystal would decompose, in its place", "O₂ gas at 1000 K and 1 bar"], "adds_to_formation_energy_eV": 1.63}, "unpaired_electrons": {"+2": 0, "0": 0, "-1": 1}, "capture_of_a_carrier": {"charge_before": 0, "captures": "hole", "zero_phonon_line_eV": 3.18, "relaxation_energy_eV": 1.52, "mean_phonon_energy_meV": 53, "huang_rhys_factor": 28.8, "classical_barrier_to_nonradiative_capture_eV": 0.45, "emission_peak_if_radiative_eV": 1.66, "emission_width_at_300_K_eV": 0.76}}, "structure": {"cell": {"a": 9.912, "b": 5.691, "c": 4.882, "beta": 102.67}, "sites": [["Mg", "4i", 0.2874, 0, 0.8953], ["Ge", "2a", 0, 0, 0], ["Ge", "4h", 0, 0.2603, 0.5], ["O", "4i", 0.0999, 0, 0.3728], ["O", "4i", 0.3946, 0, 0.5992], ["O", "8j", 0.1135, 0.2262, 0.8697]], "relaxed_in": "r²SCAN", "starting_structure": "a calculated one from the Alexandria database"}, "ground_state": {"method": "r²SCAN", "program": "our DFT code", "energy_above_hull_meV_per_atom": 37, "magnetic_order": "none"}, "notes_on_the_results": {"notes": ["Charges from +2 to −2 were calculated, in a supercell of 78 atoms whose images lie 9.8 Å apart. There, at one mean-value k-point, away from Γ, VASP relaxed 13 defect structures with PBEsol, and then, with r²SCAN, the best at each charge that the defect held. A relaxation stops, often at its first step in the second functional, once it is predicted to gain under 4 meV more in the first or 8 meV in the second, and that gain is counted. One that runs out of steps may have up to 50 meV left. The size correction (after Kumagai and Oba) uses a static permittivity of 7.5 to 10.8 by axis. Of three sites it is on the one that is lowest at a charge of +2, by 0.35 and 0.46 eV in PBEsol. Its other charges were started only there, and on another site its levels may differ.", "Aligned by the mean electrostatic potential, HSE06's valence-band top lies 0.87 eV below r²SCAN's, and its conduction-band bottom 0.32 eV above r²SCAN's, whose gap is 4.13 eV with the supercell's settings. Unless it is said below, a deep level stays put while those edges move, so its depth changes by that edge's shift.", "The level (+2/0) takes more than one electron at once, but there the charge +1 lies 0.07 eV higher, so near that a negative U isn't shown.", "At a charge of +2, its 2 nearest Ge (at first 1.91 Å away) move about 0.25 Å outwards, and its 2 nearest Mg (at first 2.05 to 2.13 Å away) move by 0.2 to 0.5 Å outwards. At a charge of 0, its 2 nearest Ge (at first 1.91 Å away) move about 0.1 Å inwards, and its 2 nearest Mg (at first 2.05 to 2.13 Å away) move about 0.2 Å outwards. At a charge of −1, with one unpaired electron and 49% of the atoms' spin on two Ge, its 2 nearest Ge (at first 1.91 Å away) move about 0.15 Å inwards, and its 2 nearest Mg (at first 2.05 to 2.13 Å away) move about 0.15 Å outwards.", "These energies put the crystal 37 meV per atom above its competing phases of other formulas, so it is taken as level with them, which narrows the chemical potentials' range or fixes them.", "At a charge of 0 the defect can capture a hole from the valence-band top, which frees 3.18 eV. The atoms then move, by 2.8 amu^½ Å in mass-weighted distance, and give 1.52 eV to phonons, so the emission peaks at 1.66 eV. Of that relaxation, 0.41 eV is the correction for the cell's size, mostly for the ions' polarisation beyond it. The motion and its forces are only those within the cell. By the forces that set off that motion, the phonons' mean energy is 53 meV, and so the Huang–Rhys factor is 29. That makes the band 0.67 eV wide at half its height in the cold, and 0.76 eV at 300 K. The two states' parabolas cross 0.45 eV up, which is the classical barrier to capture without light. Any error in HSE06's gap passes into these energies. This capture is at the level (+1/0), 3.18 eV above the valence-band top and 2.13 eV below the conduction-band bottom. That isn't among the levels above, since the state at a charge of +1 misses being stable by 0.07 eV where it comes nearest. In that state, with one unpaired electron and 61% of the atoms' spin on two Ge and two O, its 2 nearest Ge (at first 1.91 Å away) move about 0.05 Å outwards, and its 2 nearest Mg (at first 2.05 to 2.13 Å away) move by 0.1 to 0.4 Å outwards. Stiff modes rule the phonons' mean energy, so the Huang–Rhys factor is a lower bound. The hole is taken from its band's edge, though by this method it first traps itself in this crystal, by 0.92 eV, which would lower the zero-phonon line by as much. In our tests in GaN, this method's emission peaks were 0.15 to 0.9 eV too low.", "O₂ is taken as no richer than at 1000 K and 1 bar, and all else is at 0 K. With the Fermi level less than 1.92 eV above the valence-band top its energy is below zero, so it would form until it had pushed the Fermi level back.", "At a charge of −2, where it isn't stable, the last carriers may be the band's own, which only so small a cell holds near the defect. The level (0/−1) lies inside r²SCAN's own conduction band, and would leave the gap if it moved with that edge to HSE06's. The level (0/−1) lies so near the conduction-band bottom that the charge −1 may not be stable. HSE06 often makes so wide a gap too narrow, by a few tenths of an eV or, in the widest, by over 2 eV, so levels may lie further from one edge or both than is given, and one just inside the true gap may be missed. The edges' error also passes into the formation energies of charged states, and of those with a shallow or localised carrier."]}, "run_times": {"this_property": ["Our DFT code, r²SCAN single point (13 atoms, 64 k-points): 5 s on 4 vCPUs (AMD EPYC 9R45).", "Our DFT code, HSE06 single point with band energies (13 atoms, 48 k-points, bands at 1 k-point): 29 s on 16 vCPUs (AMD EPYC).", "Our DFT code, r²SCAN single point with band energies (13 atoms, 150 k-points, bands at 4 k-points): 8 s on 4 vCPUs (Intel Xeon Platinum 8488C).", "Our DFT code, r²SCAN DFPT Γ-point phonons, permittivity and Born charges with their ground state (13 atoms, 64 k-points, further k-points of its own for the field's response): 82 s on 4 vCPUs (Intel Xeon Platinum 8259CL).", "pydefect, finite-size charge corrections, 17 runs: 2 to 3 s each on 4 vCPUs (AMD EPYC), summing to 37 s.", "Its runs, timed or not, include those on the perfect crystal, and any on an element, but not those behind its hull of competing phases."]}}